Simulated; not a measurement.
{"formula": "Ti3Ni20B6", "space_group": "Fm-3m", "property": "electric field gradients and quadrupole couplings", "method": {"name": "r²SCAN", "program": "our DFT code", "known_error": "In our tests on 74 crystals, 83 quadrupole couplings of various elements lay typically 10% from the measured ones, and within 25% four times in five, though small ones can be far off."}, "notes": ["The gradients are for atoms at rest. Vzz is the tensor's principal value of largest size. A coupling is the size of eQVzz/h, for the isotope's tabulated quadrupole moment Q (Stone, IAEA, INDC(NDS)-0833, 2021). A site's number counts its element's sites in the structure's order."], "caution": "Some of these results are doubtful; see the notes after them.", "structure": {"cell": {"a": 10.429}, "sites": [["Ti", "4a", 0, 0, 0], ["Ti", "8c", 0.25, 0.25, 0.25], ["Ni", "32f", 0.3829, 0.3829, 0.3829], ["Ni", "48h", 0, 0.1709, 0.1709], ["B", "24e", 0.2681, 0, 0]], "relaxed_in": "r²SCAN", "starting_structure": "a calculated one from the Materials Project"}, "values": {"sites": {"Ti1": {"Vzz_1e21_V_per_m2": 0.0}, "Ti2": {"Vzz_1e21_V_per_m2": 0.0}, "Ni1": {"Vzz_1e21_V_per_m2": 4.44, "asymmetry": 0.0, "isotope": "61Ni", "quadrupole_coupling_size_MHz": 17.4, "highest_NQR_line_MHz": 8.69}, "Ni2": {"Vzz_1e21_V_per_m2": 0.55, "asymmetry": 0.66, "isotope": "61Ni", "quadrupole_coupling_size_MHz": 2.16, "highest_NQR_line_MHz": 1.16}, "B": {"Vzz_1e21_V_per_m2": 0.22, "asymmetry": 0.0, "Vzz_axis": "along ⟨100⟩", "isotope": "11B", "quadrupole_coupling_size_MHz": 0.214, "highest_NQR_line_MHz": 0.107}}}, "ground_state": {"method": "r²SCAN", "program": "our DFT code", "energy_above_hull_meV_per_atom": 0, "magnetic_order": "none"}, "notes_on_the_results": {"notes": ["Among the atoms of B, Vzz lies along 3 different directions.", "By Löwdin's projections, B's p orbital along the axis of Vzz holds 0.98 electrons, and the two across it 1.00 each on average. These counts move charge from anions to cations, so they compare only between sites with like neighbours, and to about 0.03 electron. In our tests an imbalance of under 0.2 electron followed the gradient poorly.", "The gradient at Ni1 and Ni2 is less sure than the known error says. In our repeats of gradients over 0.3 × 10²¹ V/m² that passed our other checks, our DFT code's and VASP's sizes differed by over a quarter at 17 of 48 sites of Ni and 12 of 44 of Ir, against 4% of all others.", "At Ni1 and Ni2, a coarser mesh of k-points may change the gradient by up to a quarter, or by 0.04 × 10²¹ V/m² where it is small."]}, "run_times": {"this_property": ["Our DFT code, r²SCAN single point with electric field gradients (29 atoms, 7×7×7 k-mesh): 11 s on 16 vCPUs (AMD EPYC).", "Our DFT code, r²SCAN single point with electric field gradients (29 atoms, 6×6×6 k-mesh): 36 s on 4 vCPUs (AMD EPYC).", "Our DFT code, r²SCAN single point (29 atoms, 7×7×7 k-mesh): 22 s on 16 vCPUs (AMD EPYC).", "Together these used 11 vCPU-minutes."]}}